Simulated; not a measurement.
{"formula": "BaWO4", "space_group": "I4_1/a", "property": "the elastic constants, and the bulk, shear and Young's moduli", "method": {"name": "small strains, starting from the crystal as relaxed in optB86b-vdW", "program": "VASP 6.6.1", "run_in": "optB86b-vdW", "as_run": ["VASP strained the relaxed crystal, in optB86b-vdW."], "in_general": "The cell is strained slightly along each independent direction, its atoms are relaxed, and the elastic constants are read from the stresses, in the ground state's own method and magnetic order. The moduli are Hill's means for a dense polycrystal at 0 K. They say how a perfect crystal gives at first, and nothing of when it yields or breaks. Our DFT code, VASP or ABINIT gives the forces and stresses, and our own scripts fit the constants to them. Outside our DFT code they also relax the atoms, and they correct VASP's stress for its cutoff."}, "notes": ["VASP strained the relaxed crystal, in optB86b-vdW."], "structure": {"origin_choice": 2, "cell": {"a": 5.628, "c": 12.67}, "sites": [["Ba", "4a", 0, 0.25, 0.125], ["W", "4b", 0, 0.25, 0.625], ["O", "16f", 0.127, 0.0177, 0.7041]], "relaxed_in": "optB86b-vdW", "starting_structure": "a calculated one from the Materials Project"}, "values": {"bulk_modulus_in_GPa": 63, "shear_modulus_in_GPa": 26, "Young's_modulus_in_GPa": 69}, "notes_on_the_results": {"notes": ["Elastic constants in GPa (atoms relaxed under strains of about 1%, x along a and y in the plane of a and b): C₁₁ = 98.4, C₁₂ = 57.8, C₁₃ = 43.8, C₃₃ = 84.2, C₄₄ = 28.3, C₆₆ = 36.6, C₁₆ = −11.5.", "A polycrystal, by Hill's mean: bulk modulus 63.0 GPa, shear modulus 26.0 GPa, Young's modulus 68.6 GPa, Poisson's ratio 0.32."]}, "run_times": {"this_calculation": ["The learned potential PET-OMat, finite-difference Hessian to precondition DFT's relaxation, 5 runs (12 atoms): 8 to 13 s each on 4 vCPUs, summing to 59 s.", "VASP, optB86b-vdW relaxation in a fixed cell for the elastic constants, 5 runs (12 atoms, 5×5×5 k-mesh): from 3.1 min (2 steps) to 14 min (6 steps) on 16 vCPUs, summing to 40 min.", "Together these used 11 vCPU-hours."]}}